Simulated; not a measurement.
{"formula": "Cu2GaAlSe2S2", "space_group": "C2", "property": "point defect", "of": {"defect": "Si on Ga's site"}, "method": {"name": "HSE06 supercell at one k-point, with the atoms held where r²SCAN left them after a search in PBEsol, and corrected for its size", "program": "VASP 6.6.1, with our DFT code for the band gap and the permittivities, and pydefect 0.10.1 for the correction"}, "notes": ["Charges from +1 to −1 were calculated, in a supercell of 48 atoms whose images lie 10.2 Å apart. There, at one mean-value k-point, away from Γ, VASP relaxed ten defect structures with PBEsol, and then, with r²SCAN, the best at each charge that the defect held. A relaxation stops, often at its first step in the second functional, once it is predicted to gain under 4 meV more in the first or 8 meV in the second, and that gain is counted. One that runs out of steps may have up to 50 meV left. The size correction (after Kumagai and Oba) uses a static permittivity of 9.2 to 9.9 by axis.", "Only the nearest neighbours are listed, so longer bonds may be left out.", "The remaining notes are on the crystal's structure and ground state.", "r²SCAN puts Cu's and Ag's filled d levels too high, so such a compound's gap is typically 0.6 to 1.1 eV too narrow, and can close."], "values": {"host_band_gap_eV": 2.17, "stable_charges": [1, -1], "further_charges_may_be_stable": true, "transition_levels": [{"charges": "+1/-1", "above_valence_band_eV": 1.97, "below_conduction_band_eV": 0.2}]}, "structure": {"cell": {"a": 7.705, "b": 10.788, "c": 5.462, "beta": 135.1}, "sites": [["Cu", "2a", 0, 0, 0], ["Cu", "2b", 0, 0.2795, 0.5], ["Ga", "2a", 0, 0.5131, 0], ["Al", "2b", 0, 0.7711, 0.5], ["Se", "4c", 0.2442, 0.1417, 0.9971], ["S", "4c", 0.249, 0.8897, 0.5072]], "relaxed_in": "r²SCAN", "starting_structure": "a calculated one from the Materials Project"}, "ground_state": {"method": "r²SCAN", "program": "our DFT code", "energy_above_hull_meV_per_atom": 30, "magnetic_order": "none"}, "notes_on_the_results": {"notes": ["VASP then ran HSE06 on three of the defect's structures and on the perfect cell, with the atoms held. Those are the states that were stable in r²SCAN or might become so, and the hybrid hasn't tested any other charge. The valence-band top is the perfect cell's highest level, moved by r²SCAN's step from its k-point to the true top, and the gap of 2.2 eV is HSE06's by our DFT code.", "As the Fermi level rises through the gap, the defect's charge goes from +1 to −1. (+1/−1) lies 1.97 eV above the valence-band top and 0.20 eV below the conduction-band bottom. It takes more than one electron at once, but there the charge 0 lies 0.10 eV higher, so near that a negative U isn't shown.", "Counting from the valence-band top, the study from r²SCAN's energies, in the same gap, has (+1/−1) at 1.92 eV.", "At a charge of +1, it has 2 S at 2.18 Å and 2 Se at 2.31 Å, where Ga had 2 S at 2.32 Å and 2 Se at 2.40 Å. At a charge of −1, it has 2 S at 2.29 to 2.36 Å, 1 Se at 2.42 Å, 2 Cu at 2.59 to 2.73 Å and 1 Al at 2.72 Å, where Ga had 2 S at 2.32 Å and 2 Se at 2.40 Å (of which 1 Se is now 3.67 Å away), and lies 1.4 Å off the site."], "on_the_method": {"known_error": "Twenty donors' levels were 0.13 eV from measured ones on average, but the eight deeper than 0.1 eV were 0.3 off and the worst 1.2."}}, "run_times": {"this_property": ["Our DFT code, r²SCAN single point (8 atoms, 75 k-points): 11 s on 4 vCPUs (Intel Xeon 6975P-C).", "Our DFT code, HSE06 single point with band energies (8 atoms, 112 k-points, bands at 3 k-points): 2.0 min on 16 vCPUs (AMD EPYC).", "Our DFT code, r²SCAN single point with band energies (8 atoms, 128 k-points, bands at 4 k-points): 14 s on 4 vCPUs (AMD EPYC).", "Our DFT code, r²SCAN DFPT Γ-point phonons, permittivity and Born charges with their ground state (8 atoms, 128 k-points, further k-points of its own for the field's response): 93 s on 16 vCPUs (AMD EPYC).", "pydefect, finite-size charge corrections, 14 runs: 2 to 3 s each on 4 vCPUs (AMD EPYC), summing to 36 s.", "Its runs, timed or not, include those on the perfect crystal, and the semilocal search for the defect's structures."]}}